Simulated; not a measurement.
{"formula": "Mo3Si", "space_group": "Pm-3n", "property": "relaxed structure and ground state", "method": {"name": "r²SCAN0", "program": "dft", "in_general": "The crystal is relaxed with density functional theory in a plane-wave PAW code, using r²SCAN0, a hybrid of r²SCAN with a quarter of exact exchange, with spin. DFT starts from a learned potential's guess (PET-MAD or PET-OMat) where that lies near the starting structure, and from the starting structure too where the guess goes far. A few collinear magnetic orders are tried wherever a moment survives, and the relaxation keeps the starting symmetry unless such an order lowers it. All this is at 0 K, for perfectly ordered crystals, without zero-point energy, spin–orbit coupling, a Hubbard U or long-range dispersion forces. Here r²SCAN relaxes each crystal first and searches its magnetic orders. r²SCAN0 then relaxes it again on a coarser k-mesh, and its energy is corrected to the usual mesh by the change that r²SCAN shows between the two. In HSE06, where we tested it, that leaves an error of about 2 meV per atom in an insulator, and up to 20 in a metal. Where both functionals give a crystal no moments and a gap of over 0.15 eV, and r²SCAN shows that the coarser mesh displaces its structure, that is corrected in the same way."}, "notes": ["r²SCAN0 began from r²SCAN's result, and ran on a coarser k-mesh. Its energy is corrected to the usual mesh by the change that r²SCAN shows between the two, which in a metal leaves it uncertain by 5 to 20 meV per atom."], "structure": {"cell": {"a": 4.844}, "sites": [["Mo", "6c", 0.25, 0, 0.5], ["Si", "2a", 0, 0, 0]], "relaxed_in": "r²SCAN0", "starting_structure": "a measured one from the Crystallography Open Database", "before_relaxation": {"space_group": "Pm-3n", "cell": {"a": 4.889}, "sites": [["Mo", "6c", 0.25, 0, 0.5], ["Si", "2a", 0, 0, 0]]}}, "values": {"volume_Å3_per_atom": 14.21, "density_g_per_cm3": 9.23, "formation_energy_eV_per_atom": -0.346, "band_gap_eV": 0.0, "magnetic_order": "none"}, "measured": ["Measured at an unlisted temperature: a = 4.889 Å (Dopovidi Akademii Nauk Ukrains'koi RSR, Seriya A: Fiziko-Tekhnichni ta Matematichni Nauki, page 553, 1970; COD 1539541). The relaxed volume is 2.7% smaller."], "notes_on_the_results": {"notes": ["Relaxed Mo₃Si: space group Pm-3n, 8 atoms in the primitive cell, 14.21 Å³ per atom, 9.23 g/cm³", "Neighbours: Mo has 10 Mo (2 at 2.42 and 8 at 2.97 Å) and 4 Si at 2.71 Å. Si has 12 Mo at 2.71 Å [icosahedron].", "Formation energy: −0.346 eV per atom, from bcc Mo (space group Im-3m) and Si (space group Fd-3m).", "Magnetism: no moments. No lower state with moments came from a search in r²SCAN, or from a start with high spins in r²SCAN0.", "r²SCAN had relaxed the crystal to 14.57 Å³ per atom.", "Band gap (r²SCAN0): none, so it is a metal."]}, "run_times": {"this_calculation": ["r²SCAN single point, 7 runs (8 atoms): from 3 s (5×5×5 k-mesh, spin-polarised) to 16 s (864 k-points) on 4 vCPUs, summing to 52 s.", "r²SCAN relaxation (8 atoms, 500 k-points, 5 steps): 11 s on 4 vCPUs (Intel Xeon Platinum 8124M).", "r²SCAN0 single point, 3 runs (8 atoms, 5×5×5 k-mesh): from 16 s to 62 s (spin-polarised) on 16 vCPUs (AMD EPYC), summing to 2.1 min.", "r²SCAN0 relaxation (8 atoms, 5×5×5 k-mesh, 5 steps): 94 s on 16 vCPUs (AMD EPYC).", "Together these used 63 vCPU-minutes."]}}